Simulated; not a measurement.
{"formula": "K2PbIn2O6", "space_group": "C2/m", "property": "effective masses", "method": {"name": "r²SCAN without spin–orbit coupling or phonons, as the bare bands' conductivity masses, averaged over each edge's carriers at 300 K", "program": "The DFT code and BoltzTraP2 26.3.1", "known_error": "We have no test on bands as narrow as its holes', whose masses depend strongly on the functional, and whose real carriers often hop as small polarons, while in our tests the electrons' masses of 12 semiconductors were 8% off HSE06's."}, "notes": ["A carrier's mass is the harmonic mean over directions.", "The distance to the next band is the least at one k-point, among the states within 0.1 eV of the edge.", "Coordinates of k are in the reciprocal axes of the conventional cell.", "The remaining notes are on the crystal's structure and ground state.", "The gap of an oxide of Zn, Cd, In or tetravalent Sn in r²SCAN is often half the real one."], "caution": "Some of these results are doubtful; see the notes after them.", "values": {"electron_mass_mₑ": 0.41, "electron_masses_by_direction_mₑ": {"at 3° from the normal to the ab plane": 0.59, "across that direction": 0.35}, "electron_density_of_states_mass_mₑ": 0.41, "effective_density_of_conduction_states_at_300_K_per_cm3": 6.5e+18, "conduction_bottom_at": "Γ", "distance_to_the_next_conduction_band_eV": 3.37, "hole_mass_mₑ": 4.1, "hole_masses_by_direction_mₑ": {"along b": 2.0, "at 3° from a": 5.2, "at 3° from the normal to the ab plane": 27}, "hole_density_of_states_mass_mₑ": 9.8, "effective_density_of_valence_states_at_300_K_per_cm3": 7.7e+20, "valence_top_at": "zone-boundary point k = (0, 1, 0)", "distance_to_the_next_valence_band_eV": 0.0}, "structure": {"cell": {"a": 5.709, "b": 9.872, "c": 6.564, "beta": 107.15}, "sites": [["K", "4g", 0, 0.169, 0], ["Pb", "2c", 0, 0, 0.5], ["In", "4h", 0, 0.3347, 0.5], ["O", "4i", 0.2693, 0, 0.3219], ["O", "8j", 0.225, 0.1687, 0.6788]], "relaxed_in": "r²SCAN", "starting_structure": "a calculated one from the Alexandria database"}, "ground_state": {"method": "r²SCAN", "program": "dft", "energy_above_hull_meV_per_atom": 0, "magnetic_order": "none"}, "notes_on_the_results": {"notes": ["HSE06 puts the valence top at zone-boundary point k = (0, 1, 0.5), so the holes' masses may differ from these."]}, "run_times": {"this_property": ["r²SCAN single point with band energies, 5 runs (11 atoms, 60 k-points): from 9 s (bands at 107 k-points) to 15 s (bands at 320 k-points) on 16 vCPUs (Intel Xeon), summing to 60 s.", "r²SCAN single point with band energies (11 atoms, 60 k-points, bands at 1 k-point): 8 s on 4 vCPUs (Intel Xeon).", "BoltzTraP2, band interpolation and Boltzmann transport (11 atoms, 7 bands, 637 irreducible k-points): 9 s on 4 vCPUs (AMD EPYC).", "Together these used 17 vCPU-minutes."]}}